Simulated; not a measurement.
{"step": "CH3CH2I* → C2H5* + I*", "covered_by": "F*, 10 in the cell, or 9.9 a nm²", "face": "Rh(111)", "about": "Part of a network of reactions for the thermal atomic layer deposition of Rh on itself. The slab was cut from the crystal at rev-vdW-DF2's lattice (a = 3.811 Å), and is 6.6 Å thick, with its lowest 50% of atoms held. In rev-vdW-DF2's tests of this slab with Cl, CO and an adatom, a finer k-mesh than the energies' moved an energy of adsorption by up to 0.01 eV (0.6%), a wider cell (where the site was the same) by 0.04 eV (2.1%), and more held layers by 0.06 eV (3.0%), where the percentages are of those energies' mean size. The clean slab has no moment in rev-vdW-DF2, but r²SCAN+rVV10 has a magnetic state that is 3 meV an atom lower, which isn't used.", "method": "Plane-wave PAW DFT in our DFT code. rev-vdW-DF2 made the structures and vibrations, from starts that learned potentials proposed, and r²SCAN+rVV10, optB88-vdW and RPBE are single points on those structures. optB88-vdW is close kin to rev-vdW-DF2, so their agreement shows little. RPBE has no dispersion, so it binds large fragments too weakly, to the slab and to each other. A star marks what is adsorbed. Energies are electronic, with no zero-point energy unless they say so. PET-MAD ran with D3 dispersion. The slab is Rh64, with its lowest 32 atoms held, in a cell of 1.01 nm² by 25 Å, with a dipole correction. Its k-mesh is 2×2 shifted for structures and 3×3 shifted for energies, which are extrapolated from a Gaussian smearing of 0.2 eV. Each energy had a search for lower electronic states. rev-vdW-DF2's also tested for a magnet, and the other methods have spin only where it found one. In a bond or a structure the slab's atoms are marked (s) and the layer's (l), and z is from the slab's highest atom under the layer alone. Atoms count as bonded within 1.22 times the sum of their covalent radii plus 0.1 Å, and hollows of different stacking aren't told apart. Wavenumbers are with the slab held still, so by the reduced mass the stretch of a bond to one of its atoms is too low, by up to about half where that atom is much the lighter. The layer is held still too, so the stretch of a heavy atom's bond to one of its light atoms can be several times too low. The layer's copies are spectators, and whatever the equation names is added to them. Every structure has that same count, which stay whole on the slab but are arranged anew, and its energy is taken against the layer alone, as its own search arranged it, which needn't be the lowest way. What is added can squeeze the spectators into the rest of a small cell, which can cost more than on a wide face at this coverage. Only a metal atom that is added, bare or in a complex, may bond to spectators, and not if one of its ligands is their like. Any other bond to one counts as another species, and so as another step. Whether such a layer would form, or last at a process's temperature, isn't tested here. Each reactant and product is at its lowest found, in a cell of its own with the whole layer.", "the_layer_alone_in_rev-vdW-DF2": {"copies_by_their_bonds": {"F to 2 Rh": 4, "F to 1 Rh": 3, "F to 3 Rh": 3}}, "search": "The learned potential PET-MAD began 18 scans and 40 guesses with the bonds half made, tried tops in 80 further arrangements of the spectators, and refined the lowest. DFT tried 2 of its lowest paths, and a lower one may exist. Moves between sites, of the spectators too, are taken to be faster than the step.", "known_errors": ["Against 15 barriers of small molecules on Ru, Rh, Ir and NiAl, derived from measurements (three are those of functionals that match molecular beams, one of them RPBE), the mean absolute error was 0.41 eV (46% of the mean size) in rev-vdW-DF2, 0.50 (55%) in r²SCAN+rVV10, 0.35 (39%) in optB88-vdW and 0.16 (18%) in RPBE. On average rev-vdW-DF2 put the 7 from the gas 0.56 eV (77%) too low, the 5 splittings on the surface 0.29 eV (31%) too low and the 3 recombinations 0.28 eV (22%) too high. In rev-vdW-DF2, 29 differences between them of over 0.2 eV (0.87 on average) were 58% off, and 86% had the right sign. So rev-vdW-DF2 missed our pass mark (0.2 eV and 25%, with differences under 50% off and 85% right in sign). RPBE met it. Trends between faces are barely tested. No measured case had a halogen, a precursor or a large ligand, or was on Mo or a silicide.", "That check is of clean faces. Among spectators only two values were checked, water's binding among O on Ru and CO's barrier to burning among O on Rh (with 0.44 of a layer, against the measured 0.5), and the mean absolute error was 0.18 eV (20% of the mean size) in rev-vdW-DF2, 0.33 (37%) in r²SCAN+rVV10, 0.18 (21%) in optB88-vdW and 0.27 (30%) in RPBE. These are too few for a pass.", "A lower arrangement may exist. A fragment that is no step's reactant has seldom had such a start.", "Of 161 random states and tops on covered faces, a search twice as long from another seed found one lower by over 0.1 eV for 29 (18%), by 1.12 eV at most, and only a higher one for 25. It found one for 1 of the 2 that had none.", "In 14 random cases with no spin in the narrower cells, VASP's r²SCAN+rVV10 gave the saddles' heights over their two ends within 0.008 eV of this program's on average (1.0% of their mean size), and 0.04 eV at worst."], "outcome": "The top is a saddle that was converged on DFT's forces, with a negative curvature along its mode. DFT relaxations from its two sides gave the structures before and after it. Those could stop at 0.05 eV/Å, so either may be a shelf and no true minimum.", "top_above_the_reactants_eV": {"covered": {"rev-vdW-DF2": 0.44, "r²SCAN+rVV10": 0.47, "optB88-vdW": 0.41, "RPBE": 0.7, "range": "0.29 eV, 57% of their mean size (0.06 eV without RPBE)"}, "clean": {"rev-vdW-DF2": 0.39, "r²SCAN+rVV10": 0.39, "optB88-vdW": 0.4, "RPBE": 0.54}}, "top_above_the_free_molecule_eV": {"covered": {"rev-vdW-DF2": -1.25, "r²SCAN+rVV10": -1.42, "optB88-vdW": -1.32, "RPBE": 0.17, "range": "1.59 eV, 153% of their mean size (0.17 eV without RPBE)", "signs": "differ, but only by RPBE's"}, "clean": {"rev-vdW-DF2": -0.95, "r²SCAN+rVV10": -1.18, "optB88-vdW": -0.92, "RPBE": 0.22}}, "top_above_the_products_eV": {"covered": {"rev-vdW-DF2": 0.96, "r²SCAN+rVV10": 1.13, "optB88-vdW": 0.86, "RPBE": 0.47, "range": "0.66 eV, 77% of their mean size (0.27 eV without RPBE)"}, "clean": {"rev-vdW-DF2": 1.6, "r²SCAN+rVV10": 1.79, "optB88-vdW": 1.61, "RPBE": 1.55}}, "reaction_energy_eV": {"covered": {"rev-vdW-DF2": -0.52, "r²SCAN+rVV10": -0.66, "optB88-vdW": -0.45, "RPBE": 0.23, "range": "0.89 eV, 191% of their mean size (0.21 eV without RPBE)", "signs": "differ, but only by RPBE's"}, "clean": {"rev-vdW-DF2": -1.21, "r²SCAN+rVV10": -1.4, "optB88-vdW": -1.21, "RPBE": -1.01}}, "rise_of_the_top_from_the_clean_face_eV": {"rev-vdW-DF2": -0.31, "r²SCAN+rVV10": -0.24, "optB88-vdW": -0.4, "RPBE": -0.05, "range": "0.35 eV, 140% of their mean size (0.16 eV without RPBE)", "signs": "agree"}, "rates": {"about": "By transition-state theory, at kT/h over the highest in free energy of the top and the two sides, with no tunnelling, diffusion or count of equivalent paths. Where two fragments meet, a constant is per site, and is to be multiplied by both coverages. The adsorbate's atoms vibrate harmonically on a rigid slab, with imaginary modes and those under 50 cm⁻¹ raised to that, which understates the entropy of what is loosely bound. They leave out the layer's own vibrations and the entropy of its arrangements.", "°C": [200, 300, 400], "forward": {"rev-vdW-DF2_zero_point_change_to_the_top_eV": -0.09, "rev-vdW-DF2_prefactor_over_the_top_at_300_°C_per_s": "5.8e+12", "log10_rate_constant_per_s": {"rev-vdW-DF2": [9.0, 9.7, 10.2], "r²SCAN+rVV10": [8.7, 9.5, 10.0], "optB88-vdW": [9.3, 10.0, 10.4], "RPBE": [6.3, 7.5, 8.3], "range": [3.0, 2.5, 2.1], "range_without_RPBE": [0.6, 0.5, 0.4]}}, "backward": {"rev-vdW-DF2_zero_point_change_to_the_top_eV": -0.03, "rev-vdW-DF2_prefactor_over_the_top_at_300_°C_per_s": "1.0e+14", "log10_rate_constant_per_s": {"rev-vdW-DF2": [4.1, 5.9, 7.2], "r²SCAN+rVV10": [2.2, 4.4, 5.9], "optB88-vdW": [5.1, 6.7, 7.9], "RPBE": [9.3, 10.2, 10.8], "range": [7.1, 5.8, 4.9], "range_without_RPBE": [2.9, 2.3, 2.0]}}, "from_the_gas": {"about": "Of an ideal gas that is trapped at every collision, and then either leaves or takes this step, on 15 sites a nm². It assumes a free way to where the path begins, which may be a ready hole in the layer, so the real chance may be orders of magnitude lower.", "collisions_per_site_and_s_at_10_Pa": [6500.0, 5900.0, 5400.0], "log10_chance_per_collision_if_the_way_in_is_free": {"rev-vdW-DF2": [0.0, 0.0, 0.0], "r²SCAN+rVV10": [0.0, 0.0, 0.0], "optB88-vdW": [0.0, 0.0, 0.0], "RPBE": [-5.6, -5.2, -4.8], "range": [5.6, 5.2, 4.8], "range_without_RPBE": [0.0, 0.0, 0.0]}}}, "in_rev-vdW-DF2": {"apart": {"CH3CH2I*": "I to 3 Rh", "C2H5*": "C to 1 Rh; H to 1 Rh", "I*": "I to 3 Rh"}, "along_the_path": {"before": {"eV_against_the_top_on_the_structures_mesh": -0.33, "parting_C5–I8_Å": 2.25, "bonded": "I to 3 Rh"}, "top": {"eV_against_the_top_on_the_structures_mesh": 0.0, "parting_C5–I8_Å": 2.98, "bonded": "I to 3 Rh"}, "after": {"eV_against_the_top_on_the_structures_mesh": -0.28, "parting_C5–I8_Å": 3.19, "bonded": "C to 1 Rh; I to 3 Rh"}}, "at_the_top": {"bonds_to_the_slab_Å": {"I8–Rh(s)": [2.64, 2.64, 2.65]}, "own_bonds_Å": {"C1–H2": 1.1, "C1–H3": 1.11, "C1–H4": 1.12, "C1–C5": 1.45, "C5–H6": 1.1, "C5–H7": 1.09}, "bader_charge_e": 0.79, "bader_charges_e": {"C1": -0.01, "H2": 0.03, "H3": 0.15, "H4": 0.1, "C5": -0.04, "H6": 0.11, "H7": 0.15, "I8": 0.28}, "work_function_eV": {"the_layer_alone": 7.8, "with_it": 6.0}, "wavenumbers_cm-1": "150i 72 82 93 106 124 141 167 176 493 758 799 989 1086 1175 1279 1354 1411 1448 2831 2909 2990 3048 3110", "to_the_nearest_spectators_Å": ["H6–F(l) 2.31", "H3–F(l) 2.60", "I8–F(l) 3.07"], "structure_Å": "C1 0.00 0.00 3.89; H2 -0.58 -0.47 4.69; H3 -0.57 0.81 3.39; H4 0.87 0.55 4.32; C5 0.59 -0.92 2.94; H6 1.22 -0.48 2.16; H7 0.76 -1.99 3.12; I8 -1.97 -2.16 2.09; Rh(s) -3.24 -1.35 -0.09; Rh(s) -1.90 -3.68 -0.07; Rh(s) -0.50 -1.32 0.07; F(l) 3.14 0.76 1.85; F(l) 0.64 2.24 1.59; F(l) -4.64 -3.68 1.91"}}, "doubts": ["The barrier to getting through the layer from the gas has no estimate here, and may be what limits this step."], "run_times": ["a search for a fragment's layers with the learned potential PET-MAD (88 atoms): 1,709 s on 16 vCPUs (AMD EPYC).", "anneals by molecular dynamics, and relaxations with a learned potential, and not DFT (74 atoms): 104 s on one shared H100.", "relaxations with a learned potential, and not DFT (74 atoms): 1 s on one shared H100.", "rev-vdW-DF2 relaxation of a slab in our DFT code, 4 runs (74 atoms): 43 to 80 s each on 16 vCPUs (AMD EPYC).", "rev-vdW-DF2 single point on a slab in our DFT code, with a search for lower electronic states, 4 runs (74 to 82 atoms): 21 to 1,061 s each on 16 vCPUs (AMD EPYC, Intel Xeon).", "a search for a fragment's poses with the learned potential PET-MAD (72 atoms): 374 s on 16 vCPUs (AMD EPYC).", "a search for a step's saddles with the learned potential PET-MAD, 2 runs (72 to 82 atoms): 909 to 1,404 s each on 16 vCPUs (AMD EPYC, Intel Xeon).", "a search for a fragment's poses among spectators with the learned potential PET-MAD (82 atoms): 701 s on 16 vCPUs (Intel Xeon).", "rev-vdW-DF2 search for a saddle and its ends in our DFT code, with the learned potential PET-MAD choosing the steps (82 atoms): 1,571 s on 16 vCPUs (AMD EPYC).", "r²SCAN+rVV10 single point on a slab in our DFT code, with a search for lower electronic states, 2 runs (74 to 82 atoms): 219 to 402 s each on 16 vCPUs (AMD EPYC, Intel Xeon).", "optB88-vdW single point on a slab in our DFT code, with a search for lower electronic states, 2 runs (74 to 82 atoms): 58 to 104 s each on 16 vCPUs (AMD EPYC, Intel Xeon).", "RPBE single point on a slab in our DFT code, with a search for lower electronic states, 2 runs (74 to 82 atoms): 54 to 83 s each on 16 vCPUs (AMD EPYC, Intel Xeon).", "rev-vdW-DF2 force constants of an adsorbate by finite differences in our DFT code, 2 runs (82 atoms): 385 to 718 s each on 16 vCPUs (AMD EPYC, Intel Xeon)."]}